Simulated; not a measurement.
{"formula": "Tl2SrHgBr6", "space_group": "R3", "property": "band gap", "method": {"name": "HSE06, without phonons or spin–orbit coupling, but for the values that name the coupling", "program": "dft", "known_error": "In our tests on 150 semiconductors to which it gave 1 to 4 eV, HSE06 missed the measured gap by 0.3 eV on average, and was up to about 1 eV too narrow in ionic ones."}, "notes": ["The change that spin–orbit coupling makes to the gap is from HSE06 made self-consistent with it.", "In our tests on five halides of Tl or Pb, HSE06's gap with the coupling was 0.4 to 1.0 eV narrower than the measured one.", "Coordinates of k are in the reciprocal axes of the conventional cell."], "structure": {"cell": {"a": 7.984, "c": 18.935}, "sites": [["Tl", "3a", 0, 0, 0], ["Tl", "3a", 0, 0, 0.4971], ["Sr", "3a", 0, 0, 0.7252], ["Hg", "3a", 0, 0, 0.2254], ["Br", "9b", 0.072, 0.3328, 0.2957], ["Br", "9b", 0.0829, 0.7192, 0.7985]], "relaxed_in": "r²SCAN+rVV10", "starting_structure": "a calculated one from the Alexandria database"}, "values": {"band_gap_eV": 3.23, "gap_type": "indirect", "valence_top_at": "zone-boundary point k = (0, 0, 1.5)", "conduction_bottom_at": "Γ", "least_direct_gap_eV": 3.38, "least_direct_gap_at": "Γ", "band_gap_with_spin_orbit_eV": 3.2, "least_direct_gap_with_spin_orbit_eV": 3.36}, "ground_state": {"method": "r²SCAN+rVV10", "program": "dft", "energy_above_hull_meV_per_atom": 80, "band_gap_eV": 2.63, "band_gap_with_spin_orbit_eV": 2.58, "magnetic_order": "none"}, "run_times": {"this_property": ["HSE06 single point with band energies, 2 runs (10 atoms): 28 s (16 k-points, bands at 2 k-points) and 44 s (3×3×3 k-mesh, bands at 5 k-points) on 16 vCPUs (Intel Xeon).", "HSE06+SOC single point with band energies (10 atoms, 16 k-points, bands at 2 k-points): 4.4 min on 16 vCPUs (Intel Xeon).", "Together these used 89 vCPU-minutes."]}}